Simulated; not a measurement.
{"formula": "CuNbN2", "space_group": "R-3m", "property": "core-level binding energy in X-ray photoemission", "of": {"line": "Cu 2p3/2"}, "method": {"name": "HSE06 without the valence electrons' spin–orbit coupling, with a core electron taken out of one atom in a supercell of 64 atoms, and the valence electrons relaxed (ΔSCF)", "program": "dft", "known_error": "In our tests without moments, this calculation in HSE06 put 15 measured lines of elements past Ti too low by 0.4 to 2.8 eV, so only differences between one element's crystals should be set against measurements."}, "notes": ["The hole leaves the supercell charged. The DFT code adds 0.14 eV for its periodic images, with the electrons' permittivity of 13.8 to 17.9 that it gives in r²SCAN.", "Counted from the valence band's top, an energy tells as much of that top as of the atom's charge, and a spectrum that is counted from the Fermi level would lie higher.", "The energies are the calculation's own, with no measured line to set their scale. In the supercell, the DFT code's search for a lower state of the electrons was off. Satellites, vibrations and surfaces are left out."], "caution": "The crystal's structure or ground state is in some doubt; see the notes after the results.", "values": {"binding_energy_from_the_valence_band_top_eV": 929.54, "counted_from": "the valence band's top"}, "structure": {"cell": {"a": 3.145, "c": 17.35}, "sites": [["Cu", "3a", 0, 0, 0], ["Nb", "3b", 0, 0, 0.5], ["N", "6c", 0, 0, 0.1058]], "relaxed_in": "r²SCAN", "starting_structure": "a calculated one from the Materials Cloud three-dimensional crystals database, as copied in the data set Massive Atomic Diversity"}, "ground_state": {"method": "r²SCAN", "program": "dft", "energy_above_hull_meV_per_atom": 137, "magnetic_order": "none"}, "notes_on_the_results": {"notes": ["The same calculation in plain r²SCAN gives 935.46 eV. Part of that difference is the core's own, and alike in all of the element's crystals.", "The energies include +0.21 eV, by which a finer search of the k-points moves their zero in the ground state's own functional.", "The remaining notes are on the crystal's structure and ground state.", "In r²SCAN, a gap as narrow as this crystal's is often half the real one, or less."]}, "run_times": {"this_property": ["HSE06 single point (4 atoms, 432 k-points): 6 s on 16 vCPUs (Intel Xeon).", "r²SCAN DFPT permittivity and Born charges with their ground state (4 atoms, 722 k-points, 1,728-point k-mesh for the density and further k-points of its own for the field's response): 88 s on 4 vCPUs (Intel Xeon).", "pydefect, image-charge correction: 2 s on 4 vCPUs (AMD EPYC).", "HSE06 ΔSCF core-level binding energy from a ground state and a spin-polarised core-hole run (64 atoms, 3×3×3 k-mesh): 34 min on 32 vCPUs (Intel Xeon).", "r²SCAN single point (4 atoms, 432 k-points): 4 s on 4 vCPUs (AMD EPYC).", "r²SCAN ΔSCF core-level binding energy from a ground state and a spin-polarised core-hole run (64 atoms, 3×3×3 k-mesh): 91 s on 16 vCPUs (Intel Xeon).", "Together these used 19 vCPU-hours."]}}